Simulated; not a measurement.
{"formula": "Sr2Pd4Sn3Si", "space_group": "P-4m2", "property": "plasma frequency and Fermi velocity", "method": {"name": "r²SCAN", "program": "The DFT code and BoltzTraP2 26.3.1", "known_error": "In our tests on 28 metals, its plasma frequencies missed the measured ones by 13% in the median and were mostly too high, most of all in the magnets Fe and FeSn, at 1.7 and 2.6 times the measured."}, "notes": ["BoltzTraP2 interpolated the bands from 228 irreducible k-points. The sums over the Fermi surface are at 300 K, without spin–orbit coupling. The plasma frequency is Drude's, unscreened. All electrons are taken to have one mean free path λ, which isn't calculated. Correlations that make electrons heavier are left out."], "structure": {"cell": {"a": 4.56, "c": 10.67}, "sites": [["Sr", "2g", 0, 0.5, 0.2544], ["Pd", "1a", 0, 0, 0], ["Pd", "1b", 0.5, 0.5, 0], ["Pd", "2g", 0, 0.5, 0.6179], ["Sn", "1c", 0.5, 0.5, 0.5], ["Sn", "2g", 0, 0.5, 0.872], ["Si", "1d", 0, 0, 0.5]], "relaxed_in": "r²SCAN", "starting_structure": "a calculated one from the Alexandria database"}, "values": {"plasma_frequency_eV": 4.92, "rms_fermi_velocity_1e5_m_per_s": 6.83, "resistivity_times_mean_free_path_1e-16_ohm_m2": 14.2, "lowest_plasma_frequency_eV": 3.22, "highest_plasma_frequency_eV": 5.58, "resistivity_times_mean_free_path_along_best_axis_1e-16_ohm_m2": 10.9, "resistivity_times_mean_free_path_along_worst_axis_1e-16_ohm_m2": 37.5}, "ground_state": {"method": "r²SCAN", "program": "dft", "energy_above_hull_meV_per_atom": 57, "magnetic_order": "none"}, "notes_on_the_results": {"notes": ["The plasma frequency is 5.58 eV in the ab plane and 3.22 along c, with a root mean square of 4.92. On their own k-mesh, these sums have 0.44 states per eV and atom at the Fermi level.", "The resistivity times λ is 10.9 × 10⁻¹⁶ Ω m² in the ab plane and 37.5 along c, with a harmonic mean of 14.2."]}, "run_times": {"this_property": ["r²SCAN single point with band energies (10 atoms, 196 k-points, bands at 40 k-points): 30 s on 4 vCPUs (AMD EPYC).", "r²SCAN single point with band energies, 4 runs (10 atoms, 196 k-points): from 14 s (bands at 105 k-points) to 48 s (bands at 320 k-points) on 16 vCPUs (AMD EPYC), summing to 2.0 min.", "BoltzTraP2, band interpolation and Boltzmann transport, 3 runs (10 atoms, 7 bands): from 5 s (40 irreducible k-points) to 7 s (228 irreducible k-points) on 4 vCPUs (AMD EPYC), summing to 19 s.", "Together these used 35 vCPU-minutes."]}}